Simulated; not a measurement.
{"formula": "Ta6O13(TeO3)2", "space_group": "P6_3/m", "property": "point defect", "of": {"defect": "N on O's site", "site": ["O", "12i", 0.057, 0.6324, 0.561]}, "method": {"name": "r²SCAN+rVV10 supercell at one k-point, searched from several starting structures in PBEsol, corrected for its size, and set against HSE06's band edges", "program": "VASP 6.6.1, with our DFT code for the band edges and the permittivity, and pydefect 0.10.1 for the correction", "known_error": "Twenty-four acceptors' levels were 0.26 eV from measured ones on average, and mostly too deep; formation energies were 0.5 eV off for Schottky and Frenkel pairs, nearly all in halides, and a like calculation of neutral oxygen vacancies was 0.8 eV off."}, "notes": ["Only the nearest neighbours are listed, so longer bonds may be left out.", "The remaining notes are on the crystal's structure and ground state.", "In a wide-gap oxide of Ti, V, Nb, Ta, Mo or W, the gap in r²SCAN+rVV10 is typically 0 to 15% below the measured edge of absorption, by our tests."], "caution": "Some of these results are doubtful; see the notes after them.", "structure": {"cell": {"a": 6.228, "c": 20.575}, "sites": [["Ta", "12i", 0.0015, 0.3615, 0.1588], ["Te", "4f", "1/3", "2/3", 0.5123], ["O", "4f", "1/3", "2/3", 0.1384], ["O", "4f", "1/3", "2/3", 0.6672], ["O", "6h", 0.036, 0.415, 0.25], ["O", "12i", 0.0007, 0.7536, 0.1567], ["O", "12i", 0.057, 0.6324, 0.561]], "relaxed_in": "r²SCAN+rVV10", "starting_structure": "a guess, made by putting other elements into another crystal's structure, and relaxing or resizing it with learned potentials"}, "values": {"stable_charges": null, "transition_levels": null, "formation_energy_with_fermi_level_at_valence_band_top_eV": null, "formation_energy_with_fermi_level_in_mid_gap_eV": null}, "ground_state": {"method": "r²SCAN+rVV10", "program": "our DFT code", "energy_above_hull_meV_per_atom": 0, "magnetic_order": "none"}, "notes_on_the_results": {"notes": ["Charges from +3 to −1 were calculated, in a supercell of 162 atoms whose images lie 10.8 Å apart. There, at one mean-value k-point, away from Γ, VASP relaxed 17 defect structures with PBEsol, and then, with r²SCAN+rVV10, the best at each charge that the defect held. A relaxation stops, often at its first step in the second functional, once it is predicted to gain under 4 meV more in the first or 8 meV in the second, and that gain is counted. One that runs out of steps may have up to 50 meV left. The size correction (after Kumagai and Oba) uses a static permittivity of 25 to 31 by axis. Of three sites it is on the one that is lowest at a charge of −1, by 0.52 and 0.77 eV in PBEsol. Its other charges were started only there, and on another site its levels may differ. Of the five sites that O has, only three were calculated.", "The band edges are HSE06's, by our DFT code, 4.3 eV apart. Aligned by the mean electrostatic potential, HSE06's valence-band top lies 0.56 eV below r²SCAN+rVV10's, and its conduction-band bottom 0.33 eV above r²SCAN+rVV10's, whose gap is 3.44 eV with the supercell's settings. These values leave out spin–orbit coupling, which narrows the ground state's gap by 0.05 eV. Unless it is said below, a deep level stays put while those edges move, so its depth changes by that edge's shift.", "The defect's levels aren't settled, since at a charge of +3 a run didn't finish or didn't settle.", "The study goes on without counting those runs of the defect, so none of the numbers below is settled. As the Fermi level rises through the gap, the defect's charge goes from +3 to +1, then −1. (+3/+1) lies 1.19 eV above the valence-band top and 3.14 eV below the conduction-band bottom. It takes more than one electron at once (negative U), and there the charge +2 lies 0.29 eV higher. (+1/−1) lies 1.67 eV above the valence-band top and 2.66 eV below the conduction-band bottom. It takes more than one electron at once, but there the charge 0 lies 0.07 eV higher, so near that a negative U isn't shown. A missing state could only deepen the acceptor level.", "At a charge of −1, it has 2 Te at 1.95 to 2.24 Å and 1 Ta at 2.06 Å, where O had 1 Te at 1.91 Å and 1 Ta at 2.05 Å. At a charge of +1, it has 2 Te at 2.06 Å and 1 Ta at 2.17 Å, where O had 1 Te at 1.91 Å and 1 Ta at 2.05 Å, and lies 0.5 Å off the site. At a charge of +3, it has 2 Te at 2.01 to 2.07 Å and 1 Ta at 2.25 Å, where O had 1 Te at 1.91 Å and 1 Ta at 2.05 Å, and lies 0.4 Å off the site, and 2 O atoms have moved 0.7 to 0.8 Å towards the defect's site.", "Formation energy, not settled: 3.24 eV with the Fermi level in mid-gap (−0.32 eV at the valence-band top and 1.07 eV at the conduction-band bottom), under the conditions of growth that favour the defect most, with chemical potentials, counted from the elements at 0 K, of −1.03 eV for N and −1.74 eV for O, in equilibrium with N₂ gas at 1000 K and 1 bar, elemental Te and solid Ta₂O₅ (structure by analogy). Where the energy is below zero, the defect would form until it had moved the Fermi level.", "At a charge of 0 the defect can capture an electron from the conduction-band bottom, which frees 2.74 eV. Its luminescence isn't settled, since its levels aren't, so these numbers are only for information. The atoms then move, by 5.0 amu^½ Å in mass-weighted distance, and give 0.89 eV to phonons, so the emission peaks at 1.84 eV. Of that relaxation, 0.18 eV is the correction for the cell's size, mostly for the ions' polarisation beyond it. The motion and its forces are only those within the cell. By the forces that set off that motion, the phonons' mean energy is 74 meV, and so the Huang–Rhys factor is 12. That makes the band 0.61 eV wide at half its height in the cold, and 0.64 eV at 300 K. The two states' parabolas cross 0.95 eV up, which is the classical barrier to capture without light. Any error in HSE06's gap passes into these energies. This capture is at the level (0/−1), 1.60 eV above the valence-band top and 2.74 eV below the conduction-band bottom. That isn't among the levels above, since the state at a charge of 0 misses being stable by 0.07 eV where it comes nearest. In that state, with one unpaired electron and 57% of the atoms' spin on one N and one Te, it has 2 Te at 2.02 to 2.22 Å and 1 Ta at 2.14 Å, where O had 1 Te at 1.91 Å and 1 Ta at 2.05 Å, and lies 0.3 Å off the site.", "At a charge of +3 at least one starting structure didn't settle, or rearranged the whole cell, and is left out."]}, "run_times": {"this_property": ["Our DFT code, r²SCAN single point, 2 runs (54 atoms): 13 s (32 k-points) and 17 s (72 k-points) on 16 vCPUs.", "Our DFT code, r²SCAN single point with band energies, 4 runs (54 atoms): from 15 s (50 k-points, bands at 4 k-points) to 25 s (32 k-points, bands at 25 k-points) on 16 vCPUs (AMD EPYC), summing to 86 s.", "Our DFT code, HSE06 single point with band energies (54 atoms, 9 k-points, bands at 3 k-points): 2.7 min on 32 vCPUs (AMD EPYC).", "Our DFT code, r²SCAN DFPT Γ-point phonons, permittivity and Born charges with their ground state (54 atoms, 32 k-points, further k-points of its own for the field's response): 5.2 min on 16 vCPUs (AMD EPYC).", "pydefect, finite-size charge corrections, 26 runs: 2 to 8 s each on 4 vCPUs, summing to 92 s.", "Its runs, timed or not, include those on the perfect crystal, and any on an element, but not those behind its hull of competing phases."]}}